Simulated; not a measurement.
{"formula": "YbPdSn", "space_group": "P-62m", "property": "plasma frequency and Fermi velocity", "method": {"name": "r²SCAN", "program": "The DFT code and BoltzTraP2 26.3.1", "known_error": "In our tests on 28 metals, its plasma frequencies missed the measured ones by 13% in the median and were mostly too high, most of all in the magnets Fe and FeSn, at 1.7 and 2.6 times the measured."}, "notes": ["BoltzTraP2 interpolated the bands from 247 irreducible k-points. The sums over the Fermi surface are at 300 K, without spin–orbit coupling. The plasma frequency is Drude's, unscreened. All electrons are taken to have one mean free path λ, which isn't calculated. Correlations that make electrons heavier are left out.", "The remaining notes are on the crystal's structure and ground state.", "A real form can lie above another if it is made at high pressure or temperature. DFT can also misrank two forms, as r²SCAN puts rutile above anatase, and hcp Co above bcc.", "r²SCAN binds trivalent Yb too weakly, by about 0.6 eV for each Yb atom beyond its usual error, and divalent YbCl₂ by 0.4, in our tests against measurement. It also puts Yb's filled 4f levels too high, which narrows the gap of a compound of divalent Yb or closes it."], "caution": "The crystal's structure or ground state is in some doubt; see the notes after the results.", "structure": {"cell": {"a": 7.631, "c": 3.859}, "sites": [["Yb", "3f", 0.4035, 0, 0], ["Pd", "1a", 0, 0, 0], ["Pd", "2d", "1/3", "2/3", 0.5], ["Sn", "3g", 0.7359, 0, 0.5]], "relaxed_in": "r²SCAN", "starting_structure": "a calculated one from the Materials Project"}, "values": {"plasma_frequency_eV": 2.99, "rms_fermi_velocity_1e5_m_per_s": 2.56, "resistivity_times_mean_free_path_1e-16_ohm_m2": 16.2, "lowest_plasma_frequency_eV": 2.69, "highest_plasma_frequency_eV": 3.52, "resistivity_times_mean_free_path_along_best_axis_1e-16_ohm_m2": 13.8, "resistivity_times_mean_free_path_along_worst_axis_1e-16_ohm_m2": 17.7}, "ground_state": {"method": "r²SCAN", "program": "dft", "energy_above_hull_meV_per_atom": 19, "magnetic_order": "none"}, "notes_on_the_results": {"notes": ["The plasma frequency is 2.69 eV in the ab plane and 3.52 along c, with a root mean square of 2.99. On their own k-mesh, these sums have 1.13 states per eV and atom at the Fermi level.", "The resistivity times λ is 17.7 × 10⁻¹⁶ Ω m² in the ab plane and 13.8 along c, with a harmonic mean of 16.2.", "The remaining notes are on the crystal's structure and ground state.", "The crystal lies 19 meV per atom above another structure of this formula, one from the Materials Project in space group Pnma.", "Spin–orbit coupling takes the ground state's density of states at the Fermi level from 1.07 to 2.15 per eV per atom. So large a change may come from a sharp peak, and is then unreliable."]}, "run_times": {"this_property": ["r²SCAN single point with band energies, 2 runs (9 atoms, 250 k-points): 63 s (bands at 49 k-points) and 88 s (bands at 108 k-points) on 4 vCPUs (AMD EPYC).", "r²SCAN single point with band energies, 3 runs (9 atoms, 250 k-points): from 45 s (bands at 247 k-points) to 48 s (bands at 320 k-points) on 16 vCPUs (AMD EPYC), summing to 2.3 min.", "BoltzTraP2, band interpolation and Boltzmann transport, 3 runs (9 atoms, 26 bands): from 12 s (247 irreducible k-points) to 17 s (108 irreducible k-points) on 4 vCPUs (AMD EPYC), summing to 45 s.", "Together these used 50 vCPU-minutes."]}}